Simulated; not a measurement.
{"formula": "Ti3TaN4", "space_group": "Pm-3m", "property": "phonon-limited electrical resistivity", "method": {"name": "Harmonic phonons and their coupling to the electrons by linear response in r²SCAN, without spin–orbit coupling, and then the Boltzmann equation, whose result our own script scales to the converged plasma energy", "program": "dft", "known_error": "In our tests it gave 0.35 to 1.6 times the measured resistivities of 37 compounds, and typically 0.85 times."}, "notes": ["The resistivity is the ordered model's. Scattering by disorder is left out, and can far outweigh the phonons', so the disordered alloy's may be many times higher.", "The mesh of phonons stands for a supercell 13 Å wide. The electrons' smearing of 0.4 eV, with which the phonons were calculated, can hide a weak charge-density wave. For the sums over the Fermi surface, the phonons and their coupling were interpolated onto a much denser mesh.", "Spin–orbit coupling is left out, which may matter with Ta.", "In our tests on 20 superconductors, λ in r²SCAN was typically 1.5 times the value inferred from experiment."], "caution": "Some of these results are doubtful; see the notes after them.", "values": {"resistivity_300K_microohm_cm": 24, "resistivity_rise_300K_percent_per_K": 0.39, "resistivity_77K_microohm_cm": 3.0, "resistivity_of_8nm_wire_along_best_of_three_axes_300K_microohm_cm": 28, "current_weighted_mean_free_path_300K_nm": 2.3, "drude_lifetime_300K_fs": 2.8, "electronic_thermal_conductivity_by_wiedemann_franz_300K_W_per_m_K": 31, "plasma_energy_eV": 8.6, "root_mean_square_fermi_speed_1e6_m_per_s": 0.81, "states_of_both_spins_at_fermi_level_per_eV_per_atom": 0.42, "electron_phonon_coupling_lambda": 1.18, "transport_electron_phonon_coupling": 1.72, "phonon_energy_below_which_half_of_the_transport_coupling_lies_meV": 21, "phonon_energy_below_which_half_of_the_resistivity_at_77K_lies_meV": 17}, "structure": {"cell": {"a": 4.28}, "sites": [["Ti", "3c", 0, 0.5, 0.5], ["Ta", "1a", 0, 0, 0], ["N", "1b", 0.5, 0.5, 0.5], ["N", "3d", 0.5, 0, 0]], "relaxed_in": "r²SCAN", "starting_structure": "an ordered model of a disordered alloy, made by putting other elements into a structure from the Materials Project or the Crystallography Open Database and relaxing it with the learned potential PET-OMat"}, "ground_state": {"method": "r²SCAN", "program": "dft", "energy_above_hull_meV_per_atom": 64, "magnetic_order": "none"}, "notes_on_the_results": {"notes": ["In μΩ cm, the resistivity is 1207 times the transport coupling, λ_tr, over the square of the plasma energy in eV, times 0.91 for how fully 300 K excites the phonons, and times 0.94 for the rest: the current favours the states that scatter least, and the bands change within kT of the Fermi level. The rise with temperature and the value at 77 K are by Ziman's formula, which at 77 K lay 10 to 80% above the full Boltzmann equation in our tests.", "The mean free path is so short that a real crystal's resistivity would begin to saturate, below the value given. The wire is a square one along an edge of the cubic cell, whose walls scatter every electron diffusely. Wires in other directions may differ: in our two tests on cubic metals, they gave up to 7% more in NiAl, and about twice as much in ReO₃.", "The mean free path isn't scaled to the converged plasma energy, and its convergence with the mesh for the Fermi surface wasn't checked. With an eighth of the points on the mesh for the Fermi surface, the resistivity comes out 1% lower, and the wire's differs by 2%. The full mesh's density of states is within 3% of the converged one. The phonons' own mesh wasn't refined. The phonons were calculated directly at none of the wavevectors that would double the primitive cell, so an instability there could be missed."]}, "run_times": {"this_property": ["r²SCAN single point, 2 runs (8 atoms): 5 s (108 k-points) and 8 s (1,024 k-points) on 4 vCPUs (AMD EPYC).", "r²SCAN relaxation (8 atoms, 500 k-points, 4 steps): 11 s on 4 vCPUs (AMD EPYC).", "r²SCAN DFPT electron–phonon coupling with its ground state, Boltzmann resistivity and Eliashberg equations (8 atoms, 9×9×9 k-mesh, 3×3×3 q-mesh, 20×20×20 fine k- and q-mesh): 36 min on 60 vCPUs (Intel Xeon).", "Together these used 36 vCPU-hours."]}}